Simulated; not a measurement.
{"material": "amorphous Al₀.₈Ti₀.₂O₁.₆ on 4H-SiC", "family": "amorphous insulators on GaN and silicon carbide", "design": {"channel": "4H-SiC", "host": "Al", "guest": "Ti", "share": 0.2, "nitrogen": 0}, "what": "one periodic stack of amorphous Al₀.₈Ti₀.₂O₁.₆ and 4H-SiC(0001), with two interfaces", "formula": "Al32Ti8C120H24O76Si120", "method": "Quenched from the melt with the learned potential PET-MAD, and partly relaxed in r²SCAN with the channel's inner planes held. The barriers use this stack's line-up, HSE06 edges for the channel, and dielectric-dependent PBE0 edges for the vibrating glass. The channel is two mirrored halves, whose backs are capped with hydrogen and face each other across a gap.", "check_against_measurements": {"summary": "Barriers for holes were compared with 18 photoemission values from three groups, mostly of simple oxides on GaN. A change of insulator within one group's values was 0.63 eV off, against 1.03 eV for predicting no change, but among the metal oxides alone it was hardly better than predicting no change. Barriers for electrons failed the same check (1.6 eV off, no better than no change), and oxynitrides, the interface's own dipole and the other properties are unchecked.", "properties": {"barrier for holes": {"bar": "missed, with an error in a change of 0.63 eV, where 0.5 was allowed and predicting no change gives 1.03", "least_change_taken_as_resolved": "0.65 eV"}}, "failed": {"barrier for electrons": "an error in a change of 1.63 eV, against a bar of 0.50 and 1.60 for predicting no change"}}, "known_limit": "Against 12 measured cases on GaN and SiC, ten of this method's conduction edges were within about 0.8 eV, as often high as low. MgO's was about 3 eV too low, and that of an oxide of Al and Ti 1.5 eV too high. So a change in the barrier for electrons between insulators was no better than predicting none.", "caveats": ["By our own rule, a cell is partly crystallised if its cations' strongest Bragg peak is over half a perfect crystal's. Glassy ones have 0.15 to 0.4 of it, and some lie between.", "The hybrid's gaps of these glasses can miss those of real films by about 2 eV either way. Silica's is 9.9 eV against a measured 8.9 (Afanas'ev and Stesmans, 2000), and MgO's barriers on GaN are 2.3 eV for holes and 0.1 for electrons, against a measured 1.2 and 2.8 (Supardan and colleagues, 2019)."], "why_null": "On GaN, this method put the conduction edge about 3 eV too low for MgO, and 1.5 eV too high for an oxide of Al and Ti, so it gives no barrier for electrons for insulators like those.", "against_photoemission": "This very pair wasn't compared. In the check's Al₂O₃ on 4H-SiC, the insulator's conduction edge over the channel's valence edge is 0.82 eV below one group's measured value, and the barrier for holes is 0.71 eV above one group's measured value. This design may miss by another amount.", "quench_ps": 13.8, "partly_crystallised": false, "strongest_bragg_peak_of_the_cations": 0.348, "barriers_ev": {"electrons": null, "holes": 3.047}, "r2scan_gap_at_one_k_point_ev": 1.544, "largest_force_left_ev_angstrom": 0.085, "structure_from_learned_potential": {"lattice_angstrom": [[9.228, 5.328, 0.0], [-9.228, 5.328, 0.0], [0.0, 0.0, 44.653]], "sites_fractional": [["Si", 0.0068, 0.5183, 0.6149], ["Si", 0.1701, 0.843, 0.6128], ["Si", 0.9949, 0.0046, 0.616], ["Si", 0.1615, 0.3428, 0.6154], ["Si", 0.3376, 0.6736, 0.6132], ["Si", 0.3331, 0.1757, 0.6113], ["Si", 0.4988, 0.5057, 0.6138], ["Si", 0.6683, 0.8416, 0.6131], ["Si", 0.4987, 0.0099, 0.6153], ["Si", 0.6691, 0.3376, 0.613], ["Si", 0.8301, 0.666, 0.6154], ["Si", 0.8287, 0.172, 0.6125], ["C", 0.1722, 0.6764, 0.5993], ["C", 0.3342, 0.0082, 0.5988], ["C", 0.1621, 0.1729, 0.6012], ["C", 0.3322, 0.5031, 0.5998], ["C", 0.5022, 0.843, 0.6002], ["C", 0.5033, 0.3423, 0.5995], ["C", 0.6658, 0.6719, 0.6004], ["C", 0.8331, 0.0059, 0.5994], ["C", 0.6632, 0.1707, 0.5989], ["C", 0.8353, 0.5046, 0.5998], ["C", 0.9977, 0.837, 0.6014], ["C", 0.9976, 0.3429, 0.6006], ["Si", 0.1674, 0.668, 0.5572], ["Si", 0.3338, 0.001, 0.557], ["Si", 0.1649, 0.1675, 0.558], ["Si", 0.3329, 0.4999, 0.5575], ["Si", 0.5005, 0.8355, 0.5576], ["Si", 0.501, 0.3353, 0.5571], ["Si", 0.6665, 0.6673, 0.5576], ["Si", 0.8333, 0.0006, 0.5573], ["Si", 0.6656, 0.167, 0.5571], ["Si", 0.834, 0.5006, 0.5575], ["Si", 0.9992, 0.8339, 0.5582], ["Si", 0.9997, 0.3355, 0.5579], ["C", 0.1667, 0.5, 0.5434], ["C", 0.3333, 0.8333, 0.5434], ["C", 0.1667, 1.0, 0.5434], ["C", 0.3333, 0.3333, 0.5434], ["C", 0.5, 0.6667, 0.5434], ["C", 0.5, 0.1667, 0.5434], ["C", 0.6667, 0.5, 0.5434], ["C", 0.8333, 0.8333, 0.5434], ["C", 0.6667, 1.0, 0.5434], ["C", 0.8333, 0.3333, 0.5434], ["C", 0.0, 0.6667, 0.5434], ["C", 0.0, 0.1667, 0.5434], ["Si", 0.1667, 0.5, 0.5009], ["Si", 0.3333, 0.8333, 0.5009], ["Si", 0.1667, 1.0, 0.5009], ["Si", 0.3333, 0.3333, 0.5009], ["Si", 0.5, 0.6667, 0.5009], ["Si", 0.5, 0.1667, 0.5009], ["Si", 0.6667, 0.5, 0.5009], ["Si", 0.8333, 0.8333, 0.5009], ["Si", 0.6667, 1.0, 0.5009], ["Si", 0.8333, 0.3333, 0.5009], ["Si", 0.0, 0.6667, 0.5009], ["Si", 0.0, 0.1667, 0.5009], ["C", 0.1667, 0.6667, 0.4868], ["C", 0.3333, 0.0, 0.4868], ["C", 0.1667, 0.1667, 0.4868], ["C", 0.3333, 0.5, 0.4868], ["C", 0.5, 0.8333, 0.4868], ["C", 0.5, 0.3333, 0.4868], ["C", 0.6667, 0.6667, 0.4868], ["C", 0.8333, 0.0, 0.4868], ["C", 0.6667, 0.1667, 0.4868], ["C", 0.8333, 0.5, 0.4868], ["C", 0.0, 0.8333, 0.4868], ["C", 0.0, 0.3333, 0.4868], ["Si", 0.1667, 0.6667, 0.4445], ["Si", 0.3333, 0.0, 0.4445], ["Si", 0.1667, 0.1667, 0.4445], ["Si", 0.3333, 0.5, 0.4445], ["Si", 0.5, 0.8333, 0.4445], ["Si", 0.5, 0.3333, 0.4445], ["Si", 0.6667, 0.6667, 0.4445], ["Si", 0.8333, 0.0, 0.4445], ["Si", 0.6667, 0.1667, 0.4445], ["Si", 0.8333, 0.5, 0.4445], ["Si", 0.0, 0.8333, 0.4445], ["Si", 0.0, 0.3333, 0.4445], ["C", 1.0, 0.5, 0.4306], ["C", 0.1667, 0.8333, 0.4306], ["C", 0.0, 0.0, 0.4306], ["C", 0.1667, 0.3333, 0.4306], ["C", 0.3333, 0.6667, 0.4306], ["C", 0.3333, 0.1667, 0.4306], ["C", 0.5, 0.5, 0.4306], ["C", 0.6667, 0.8333, 0.4306], ["C", 0.5, 1.0, 0.4306], ["C", 0.6667, 0.3333, 0.4306], ["C", 0.8333, 0.6667, 0.4306], ["C", 0.8333, 0.1667, 0.4306], ["Si", 1.0, 0.5, 0.3882], ["Si", 0.1667, 0.8333, 0.3882], ["Si", 0.0, 0.0, 0.3882], ["Si", 0.1667, 0.3333, 0.3882], ["Si", 0.3333, 0.6667, 0.3882], ["Si", 0.3333, 0.1667, 0.3882], ["Si", 0.5, 0.5, 0.3882], ["Si", 0.6667, 0.8333, 0.3882], ["Si", 0.5, 1.0, 0.3882], ["Si", 0.6667, 0.3333, 0.3882], ["Si", 0.8333, 0.6667, 0.3882], ["Si", 0.8333, 0.1667, 0.3882], ["C", 0.1667, 0.6667, 0.374], ["C", 0.3333, 0.0, 0.374], ["C", 0.1667, 0.1667, 0.374], ["C", 0.3333, 0.5, 0.374], ["C", 0.5, 0.8333, 0.374], ["C", 0.5, 0.3333, 0.374], ["C", 0.6667, 0.6667, 0.374], ["C", 0.8333, 0.0, 0.374], ["C", 0.6667, 0.1667, 0.374], ["C", 0.8333, 0.5, 0.374], ["C", 0.0, 0.8333, 0.374], ["C", 0.0, 0.3333, 0.374], ["H", 0.1667, 0.6667, 0.3501], ["H", 0.3333, 0.0, 0.3501], ["H", 0.1667, 0.1667, 0.3501], ["H", 0.3333, 0.5, 0.3501], ["H", 0.5, 0.8333, 0.3501], ["H", 0.5, 0.3333, 0.3501], ["H", 0.6667, 0.6667, 0.3501], ["H", 0.8333, 0.0, 0.3501], ["H", 0.6667, 0.1667, 0.3501], ["H", 0.8333, 0.5, 0.3501], ["H", 0.0, 0.8333, 0.3501], ["H", 0.0, 0.3333, 0.3501], ["Si", 0.9997, 0.4945, 0.9983], ["Si", 0.1673, 0.8333, 0.9989], ["Si", 0.9946, 0.0, 0.9981], ["Si", 0.1714, 0.333, 0.9993], ["Si", 0.3338, 0.665, 0.9999], ["Si", 0.3336, 0.1645, 0.9989], ["Si", 0.5056, 0.5007, 0.0001], ["Si", 0.6625, 0.8291, 0.001], ["Si", 0.5017, 0.9988, 0.0013], ["Si", 0.673, 0.3318, 0.9989], ["Si", 0.8377, 0.6673, 0.9993], ["Si", 0.8324, 0.1615, 0.0001], ["C", 0.1643, 0.6632, 0.0128], ["C", 0.334, 0.9996, 0.014], ["C", 0.1669, 0.1655, 0.0128], ["C", 0.3356, 0.4989, 0.0139], ["C", 0.4971, 0.8305, 0.015], ["C", 0.5027, 0.3307, 0.0128], ["C", 0.6705, 0.6663, 0.0143], ["C", 0.8306, 0.9972, 0.0144], ["C", 0.669, 0.1651, 0.0144], ["C", 0.8372, 0.4997, 0.0134], ["C", 0.002, 0.8362, 0.013], ["C", 0.002, 0.3305, 0.013], ["Si", 0.1656, 0.6658, 0.0557], ["Si", 0.3332, 0.0001, 0.0562], ["Si", 0.1667, 0.1664, 0.0558], ["Si", 0.3336, 0.4997, 0.0562], ["Si", 0.4992, 0.8326, 0.0567], ["Si", 0.5006, 0.3326, 0.0557], ["Si", 0.6676, 0.6666, 0.0563], ["Si", 0.8329, 0.9996, 0.0564], ["Si", 0.6671, 0.1665, 0.0564], ["Si", 0.8344, 0.5001, 0.0559], ["Si", 0.0003, 0.8342, 0.0557], ["Si", 0.0005, 0.3331, 0.056], ["C", 0.1667, 0.5, 0.0704], ["C", 0.3333, 0.8333, 0.0704], ["C", 0.1667, 1.0, 0.0704], ["C", 0.3333, 0.3333, 0.0704], ["C", 0.5, 0.6667, 0.0704], ["C", 0.5, 0.1667, 0.0704], ["C", 0.6667, 0.5, 0.0704], ["C", 0.8333, 0.8333, 0.0704], ["C", 0.6667, 1.0, 0.0704], ["C", 0.8333, 0.3333, 0.0704], ["C", 0.0, 0.6667, 0.0704], ["C", 0.0, 0.1667, 0.0704], ["Si", 0.1667, 0.5, 0.1128], ["Si", 0.3333, 0.8333, 0.1128], ["Si", 0.1667, 1.0, 0.1128], ["Si", 0.3333, 0.3333, 0.1128], ["Si", 0.5, 0.6667, 0.1128], ["Si", 0.5, 0.1667, 0.1128], ["Si", 0.6667, 0.5, 0.1128], ["Si", 0.8333, 0.8333, 0.1128], ["Si", 0.6667, 1.0, 0.1128], ["Si", 0.8333, 0.3333, 0.1128], ["Si", 0.0, 0.6667, 0.1128], ["Si", 0.0, 0.1667, 0.1128], ["C", 0.1667, 0.6667, 0.1269], ["C", 0.3333, 0.0, 0.1269], ["C", 0.1667, 0.1667, 0.1269], ["C", 0.3333, 0.5, 0.1269], ["C", 0.5, 0.8333, 0.1269], ["C", 0.5, 0.3333, 0.1269], ["C", 0.6667, 0.6667, 0.1269], ["C", 0.8333, 0.0, 0.1269], ["C", 0.6667, 0.1667, 0.1269], ["C", 0.8333, 0.5, 0.1269], ["C", 0.0, 0.8333, 0.1269], ["C", 0.0, 0.3333, 0.1269], ["Si", 0.1667, 0.6667, 0.1692], ["Si", 0.3333, 0.0, 0.1692], ["Si", 0.1667, 0.1667, 0.1692], ["Si", 0.3333, 0.5, 0.1692], ["Si", 0.5, 0.8333, 0.1692], ["Si", 0.5, 0.3333, 0.1692], ["Si", 0.6667, 0.6667, 0.1692], ["Si", 0.8333, 0.0, 0.1692], ["Si", 0.6667, 0.1667, 0.1692], ["Si", 0.8333, 0.5, 0.1692], ["Si", 0.0, 0.8333, 0.1692], ["Si", 0.0, 0.3333, 0.1692], ["C", 1.0, 0.5, 0.1831], ["C", 0.1667, 0.8333, 0.1831], ["C", 0.0, 0.0, 0.1831], ["C", 0.1667, 0.3333, 0.1831], ["C", 0.3333, 0.6667, 0.1831], ["C", 0.3333, 0.1667, 0.1831], ["C", 0.5, 0.5, 0.1831], ["C", 0.6667, 0.8333, 0.1831], ["C", 0.5, 1.0, 0.1831], ["C", 0.6667, 0.3333, 0.1831], ["C", 0.8333, 0.6667, 0.1831], ["C", 0.8333, 0.1667, 0.1831], ["Si", 1.0, 0.5, 0.2255], ["Si", 0.1667, 0.8333, 0.2255], ["Si", 0.0, 0.0, 0.2255], ["Si", 0.1667, 0.3333, 0.2255], ["Si", 0.3333, 0.6667, 0.2255], ["Si", 0.3333, 0.1667, 0.2255], ["Si", 0.5, 0.5, 0.2255], ["Si", 0.6667, 0.8333, 0.2255], ["Si", 0.5, 1.0, 0.2255], ["Si", 0.6667, 0.3333, 0.2255], ["Si", 0.8333, 0.6667, 0.2255], ["Si", 0.8333, 0.1667, 0.2255], ["C", 0.1667, 0.6667, 0.2397], ["C", 0.3333, 0.0, 0.2397], ["C", 0.1667, 0.1667, 0.2397], ["C", 0.3333, 0.5, 0.2397], ["C", 0.5, 0.8333, 0.2397], ["C", 0.5, 0.3333, 0.2397], ["C", 0.6667, 0.6667, 0.2397], ["C", 0.8333, 0.0, 0.2397], ["C", 0.6667, 0.1667, 0.2397], ["C", 0.8333, 0.5, 0.2397], ["C", 0.0, 0.8333, 0.2397], ["C", 0.0, 0.3333, 0.2397], ["H", 0.1667, 0.6667, 0.2636], ["H", 0.3333, 0.0, 0.2636], ["H", 0.1667, 0.1667, 0.2636], ["H", 0.3333, 0.5, 0.2636], ["H", 0.5, 0.8333, 0.2636], ["H", 0.5, 0.3333, 0.2636], ["H", 0.6667, 0.6667, 0.2636], ["H", 0.8333, 0.0, 0.2636], ["H", 0.6667, 0.1667, 0.2636], ["H", 0.8333, 0.5, 0.2636], ["H", 0.0, 0.8333, 0.2636], ["H", 0.0, 0.3333, 0.2636], ["O", 0.468, 0.2968, 0.8141], ["Ti", 0.7725, 0.4664, 0.8841], ["Al", 0.1278, 0.7409, 0.6815], ["Al", 0.3664, 0.6135, 0.8866], ["Al", 0.1134, 0.3565, 0.7531], ["O", 0.8939, 0.2273, 0.9102], ["O", 0.3229, 0.1537, 0.9614], ["O", 0.9299, 0.2318, 0.7608], ["O", 0.8864, 0.3892, 0.6888], ["O", 0.0309, 0.0008, 0.8558], ["O", 0.418, 0.8803, 0.9181], ["O", 0.8112, 0.356, 0.8526], ["O", 0.7995, 0.8534, 0.7065], ["O", 0.7018, 0.3316, 0.9635], ["O", 0.1805, 0.8423, 0.9625], ["Al", 0.7832, 0.1399, 0.7356], ["O", 0.663, 0.1997, 0.7208], ["O", 0.6509, 0.4459, 0.6993], ["Al", 0.9095, 0.084, 0.9335], ["O", 0.9393, 0.5936, 0.9017], ["O", 0.7537, 0.4873, 0.7943], ["O", 0.6127, 0.8939, 0.813], ["O", 0.6982, 0.9706, 0.7549], ["Al", 0.1805, 0.5067, 0.944], ["Al", 0.8237, 0.9716, 0.6753], ["O", 0.3501, 0.1891, 0.6476], ["O", 0.283, 0.0093, 0.9096], ["O", 0.69, 0.1879, 0.8001], ["O", 0.3702, 0.1263, 0.7507], ["Al", 0.6481, 0.5448, 0.7738], ["Al", 0.5049, 0.6832, 0.6677], ["O", 0.2044, 0.549, 0.7598], ["O", 0.5777, 0.0807, 0.8711], ["Al", 0.3597, 0.2483, 0.7782], ["O", 0.2503, 0.9599, 0.8587], ["O", 0.7218, 0.3138, 0.9072], ["Ti", 0.7806, 0.192, 0.8747], ["O", 0.835, 0.1644, 0.9625], ["Al", 0.8624, 0.9561, 0.841], ["O", 0.9559, 0.6836, 0.7012], ["Al", 0.529, 0.527, 0.9268], ["O", 0.2424, 0.9169, 0.7001], ["Al", 0.5017, 0.7412, 0.8359], ["O", 0.4978, 0.9942, 0.9645], ["O", 0.499, 0.5071, 0.6526], ["Ti", 0.3976, 0.9435, 0.8805], ["Al", 0.0342, 0.9351, 0.786], ["O", 0.4345, 0.1994, 0.6949], ["Al", 0.8221, 0.5227, 0.6799], ["O", 0.0318, 0.566, 0.6512], ["Al", 0.2456, 0.9533, 0.7381], ["O", 0.7393, 0.9452, 0.9153], ["O", 0.0997, 0.1326, 0.9139], ["Al", 0.3387, 0.9684, 0.9439], ["O", 0.814, 0.637, 0.651], ["O", 0.1967, 0.6335, 0.6995], ["O", 0.2112, 0.5246, 0.9066], ["O", 0.004, 0.4691, 0.9596], ["Al", 0.5548, 0.8544, 0.9363], ["O", 0.4042, 0.7763, 0.8653], ["O", 0.4722, 0.6855, 0.7548], ["O", 0.9275, 0.8448, 0.9055], ["Al", 0.2451, 0.9797, 0.8208], ["Al", 0.7248, 0.7871, 0.8967], ["O", 0.5117, 0.5031, 0.9643], ["Al", 0.5416, 0.2709, 0.7273], ["O", 0.053, 0.9019, 0.7471], ["O", 0.891, 0.9536, 0.8014], ["O", 0.8051, 0.1564, 0.6483], ["O", 0.703, 0.6011, 0.9086], ["Al", 0.5164, 0.3505, 0.67], ["O", 0.5234, 0.688, 0.912], ["Ti", 0.6771, 0.3382, 0.8187], ["O", 0.1913, 0.864, 0.6494], ["Al", 0.365, 0.554, 0.7815], ["O", 0.103, 0.8155, 0.8013], ["O", 0.1471, 0.3649, 0.6516], ["O", 0.4911, 0.0267, 0.6522], ["O", 0.3416, 0.665, 0.8094], ["Ti", 0.1077, 0.9906, 0.8907], ["Al", 0.2584, 0.2478, 0.9364], ["Ti", 0.0861, 0.4395, 0.6829], ["O", 0.3245, 0.6542, 0.9631], ["O", 0.8054, 0.0965, 0.6988], ["Al", 0.8872, 0.687, 0.9264], ["O", 0.1223, 0.3576, 0.7134], ["Al", 0.642, 0.7942, 0.7352], ["O", 0.7077, 0.8049, 0.8576], ["Ti", 0.7457, 0.0483, 0.7961], ["O", 0.2037, 0.0882, 0.7975], ["O", 0.2648, 0.3552, 0.7736], ["Ti", 0.2596, 0.7696, 0.7911], ["Al", 0.8953, 0.7791, 0.7246], ["O", 0.1832, 0.3428, 0.9607], ["O", 0.3871, 0.3731, 0.9123], ["O", 0.2941, 0.8203, 0.7503], ["Al", 0.5041, 0.4634, 0.8347], ["O", 0.6488, 0.4619, 0.8523], ["O", 0.664, 0.3326, 0.6507], ["Al", 0.3457, 0.0414, 0.6705], ["O", 0.5267, 0.3835, 0.7556], ["O", 0.9705, 0.0023, 0.6521], ["Al", 0.8237, 0.3072, 0.9405], ["O", 0.5298, 0.5657, 0.8006], ["O", 0.3753, 0.9373, 0.8069], ["Al", 0.7416, 0.2091, 0.6807], ["O", 0.9774, 0.014, 0.9624], ["O", 0.4325, 0.5579, 0.8545], ["O", 0.3568, 0.6719, 0.6492], ["O", 0.6422, 0.8223, 0.9654], ["O", 0.7441, 0.6994, 0.7509], ["O", 0.8336, 0.1075, 0.8441], ["Al", 0.329, 0.6832, 0.7304], ["O", 0.4994, 0.7364, 0.7042], ["O", 0.8505, 0.6693, 0.9633], ["O", 0.6665, 0.8359, 0.6513]]}, "structure_after_r2scan": {"lattice_angstrom": [[9.228, 5.328, 0.0], [-9.228, 5.328, 0.0], [0.0, 0.0, 44.653]], "sites_fractional": [["Si", 0.005, 0.5118, 0.6146], ["Si", 0.168, 0.8376, 0.6128], ["Si", 0.9933, 0.9988, 0.6162], ["Si", 0.1612, 0.3379, 0.615], ["Si", 0.3365, 0.6696, 0.6132], ["Si", 0.3318, 0.1699, 0.6118], ["Si", 0.4971, 0.4997, 0.6138], ["Si", 0.6666, 0.8358, 0.6133], ["Si", 0.4988, 0.0049, 0.615], ["Si", 0.6679, 0.3346, 0.6125], ["Si", 0.8292, 0.6615, 0.6157], ["Si", 0.828, 0.1681, 0.613], ["C", 0.1707, 0.6718, 0.5995], ["C", 0.3328, 0.0032, 0.599], ["C", 0.1616, 0.1682, 0.6015], ["C", 0.3315, 0.4996, 0.5998], ["C", 0.5016, 0.8387, 0.6002], ["C", 0.5008, 0.337, 0.5994], ["C", 0.6648, 0.6672, 0.6006], ["C", 0.8318, 0.0017, 0.5998], ["C", 0.6631, 0.1676, 0.599], ["C", 0.8347, 0.5012, 0.5996], ["C", 0.9966, 0.8329, 0.6014], ["C", 0.9969, 0.3381, 0.6006], ["Si", 0.1673, 0.6672, 0.5573], ["Si", 0.3335, 0.0003, 0.5571], ["Si", 0.1648, 0.1665, 0.5581], ["Si", 0.3329, 0.4994, 0.5575], ["Si", 0.5005, 0.8349, 0.5576], ["Si", 0.5004, 0.3345, 0.5571], ["Si", 0.6663, 0.6665, 0.5577], ["Si", 0.833, 0.9999, 0.5575], ["Si", 0.6657, 0.1664, 0.5571], ["Si", 0.8341, 0.5001, 0.5575], ["Si", 0.9989, 0.8331, 0.5582], ["Si", 0.9993, 0.3346, 0.5578], ["C", 0.1667, 0.5, 0.5434], ["C", 0.3333, 0.8333, 0.5434], ["C", 0.1667, 1.0, 0.5434], ["C", 0.3333, 0.3333, 0.5434], ["C", 0.5, 0.6667, 0.5434], ["C", 0.5, 0.1667, 0.5434], ["C", 0.6667, 0.5, 0.5434], ["C", 0.8333, 0.8333, 0.5434], ["C", 0.6667, 1.0, 0.5434], ["C", 0.8333, 0.3333, 0.5434], ["C", 0.0, 0.6667, 0.5434], ["C", 0.0, 0.1667, 0.5434], ["Si", 0.1667, 0.5, 0.5009], ["Si", 0.3333, 0.8333, 0.5009], ["Si", 0.1667, 1.0, 0.5009], ["Si", 0.3333, 0.3333, 0.5009], ["Si", 0.5, 0.6667, 0.5009], ["Si", 0.5, 0.1667, 0.5009], ["Si", 0.6667, 0.5, 0.5009], ["Si", 0.8333, 0.8333, 0.5009], ["Si", 0.6667, 1.0, 0.5009], ["Si", 0.8333, 0.3333, 0.5009], ["Si", 0.0, 0.6667, 0.5009], ["Si", 0.0, 0.1667, 0.5009], ["C", 0.1667, 0.6667, 0.4868], ["C", 0.3333, 0.0, 0.4868], ["C", 0.1667, 0.1667, 0.4868], ["C", 0.3333, 0.5, 0.4868], ["C", 0.5, 0.8333, 0.4868], ["C", 0.5, 0.3333, 0.4868], ["C", 0.6667, 0.6667, 0.4868], ["C", 0.8333, 0.0, 0.4868], ["C", 0.6667, 0.1667, 0.4868], ["C", 0.8333, 0.5, 0.4868], ["C", 0.0, 0.8333, 0.4868], ["C", 0.0, 0.3333, 0.4868], ["Si", 0.1667, 0.6667, 0.4445], ["Si", 0.3333, 0.0, 0.4445], ["Si", 0.1667, 0.1667, 0.4445], ["Si", 0.3333, 0.5, 0.4445], ["Si", 0.5, 0.8333, 0.4445], ["Si", 0.5, 0.3333, 0.4445], ["Si", 0.6667, 0.6667, 0.4445], ["Si", 0.8333, 0.0, 0.4445], ["Si", 0.6667, 0.1667, 0.4445], ["Si", 0.8333, 0.5, 0.4445], ["Si", 0.0, 0.8333, 0.4445], ["Si", 0.0, 0.3333, 0.4445], ["C", 1.0, 0.5, 0.4306], ["C", 0.1667, 0.8333, 0.4306], ["C", 0.0, 0.0, 0.4306], ["C", 0.1667, 0.3333, 0.4306], ["C", 0.3333, 0.6667, 0.4306], ["C", 0.3333, 0.1667, 0.4306], ["C", 0.5, 0.5, 0.4306], ["C", 0.6667, 0.8333, 0.4306], ["C", 0.5, 1.0, 0.4306], ["C", 0.6667, 0.3333, 0.4306], ["C", 0.8333, 0.6667, 0.4306], ["C", 0.8333, 0.1667, 0.4306], ["Si", 1.0, 0.5, 0.3882], ["Si", 0.1667, 0.8333, 0.3882], ["Si", 0.0, 0.0, 0.3882], ["Si", 0.1667, 0.3333, 0.3882], ["Si", 0.3333, 0.6667, 0.3882], ["Si", 0.3333, 0.1667, 0.3882], ["Si", 0.5, 0.5, 0.3882], ["Si", 0.6667, 0.8333, 0.3882], ["Si", 0.5, 1.0, 0.3882], ["Si", 0.6667, 0.3333, 0.3882], ["Si", 0.8333, 0.6667, 0.3882], ["Si", 0.8333, 0.1667, 0.3882], ["C", 0.1667, 0.6667, 0.374], ["C", 0.3333, 0.0, 0.374], ["C", 0.1667, 0.1667, 0.374], ["C", 0.3333, 0.5, 0.374], ["C", 0.5, 0.8333, 0.374], ["C", 0.5, 0.3333, 0.374], ["C", 0.6667, 0.6667, 0.374], ["C", 0.8333, 0.0, 0.374], ["C", 0.6667, 0.1667, 0.374], ["C", 0.8333, 0.5, 0.374], ["C", 0.0, 0.8333, 0.374], ["C", 0.0, 0.3333, 0.374], ["H", 0.1667, 0.6667, 0.3501], ["H", 0.3333, 0.0, 0.3501], ["H", 0.1667, 0.1667, 0.3501], ["H", 0.3333, 0.5, 0.3501], ["H", 0.5, 0.8333, 0.3501], ["H", 0.5, 0.3333, 0.3501], ["H", 0.6667, 0.6667, 0.3501], ["H", 0.8333, 0.0, 0.3501], ["H", 0.6667, 0.1667, 0.3501], ["H", 0.8333, 0.5, 0.3501], ["H", 0.0, 0.8333, 0.3501], ["H", 0.0, 0.3333, 0.3501], ["Si", 0.9997, 0.4923, 0.9985], ["Si", 0.1659, 0.8312, 0.9995], ["Si", 0.9959, 0.998, 0.999], ["Si", 0.1713, 0.3306, 0.9998], ["Si", 0.3329, 0.6634, 0.9997], ["Si", 0.333, 0.1647, 0.0005], ["Si", 0.506, 0.4995, 0.0001], ["Si", 0.6629, 0.8289, 0.0011], ["Si", 0.5006, 0.0008, 0.001], ["Si", 0.6741, 0.3305, 0.9988], ["Si", 0.8381, 0.6655, 0.9996], ["Si", 0.8322, 0.1587, 0.0001], ["C", 0.1641, 0.6621, 0.0129], ["C", 0.332, 0.9986, 0.0145], ["C", 0.1665, 0.1643, 0.0135], ["C", 0.3361, 0.4976, 0.0138], ["C", 0.4968, 0.831, 0.0143], ["C", 0.5035, 0.3301, 0.0128], ["C", 0.6705, 0.6653, 0.0141], ["C", 0.8311, 0.9954, 0.0145], ["C", 0.6697, 0.1644, 0.0144], ["C", 0.8371, 0.4982, 0.0135], ["C", 0.0013, 0.8341, 0.0134], ["C", 0.0019, 0.3285, 0.0129], ["Si", 0.1654, 0.6656, 0.0558], ["Si", 0.3327, 0.9998, 0.0565], ["Si", 0.1665, 0.1663, 0.0562], ["Si", 0.3338, 0.4995, 0.0562], ["Si", 0.499, 0.8328, 0.0564], ["Si", 0.501, 0.3325, 0.0558], ["Si", 0.6677, 0.6665, 0.0562], ["Si", 0.8327, 0.9991, 0.0565], ["Si", 0.6673, 0.1663, 0.0564], ["Si", 0.8344, 0.4998, 0.056], ["Si", 0.0001, 0.8337, 0.0559], ["Si", 0.0004, 0.3326, 0.056], ["C", 0.1667, 0.5, 0.0704], ["C", 0.3333, 0.8333, 0.0704], ["C", 0.1667, 1.0, 0.0704], ["C", 0.3333, 0.3333, 0.0704], ["C", 0.5, 0.6667, 0.0704], ["C", 0.5, 0.1667, 0.0704], ["C", 0.6667, 0.5, 0.0704], ["C", 0.8333, 0.8333, 0.0704], ["C", 0.6667, 1.0, 0.0704], ["C", 0.8333, 0.3333, 0.0704], ["C", 0.0, 0.6667, 0.0704], ["C", 0.0, 0.1667, 0.0704], ["Si", 0.1667, 0.5, 0.1128], ["Si", 0.3333, 0.8333, 0.1128], ["Si", 0.1667, 1.0, 0.1128], ["Si", 0.3333, 0.3333, 0.1128], ["Si", 0.5, 0.6667, 0.1128], ["Si", 0.5, 0.1667, 0.1128], ["Si", 0.6667, 0.5, 0.1128], ["Si", 0.8333, 0.8333, 0.1128], ["Si", 0.6667, 1.0, 0.1128], ["Si", 0.8333, 0.3333, 0.1128], ["Si", 0.0, 0.6667, 0.1128], ["Si", 0.0, 0.1667, 0.1128], ["C", 0.1667, 0.6667, 0.1269], ["C", 0.3333, 0.0, 0.1269], ["C", 0.1667, 0.1667, 0.1269], ["C", 0.3333, 0.5, 0.1269], ["C", 0.5, 0.8333, 0.1269], ["C", 0.5, 0.3333, 0.1269], ["C", 0.6667, 0.6667, 0.1269], ["C", 0.8333, 0.0, 0.1269], ["C", 0.6667, 0.1667, 0.1269], ["C", 0.8333, 0.5, 0.1269], ["C", 0.0, 0.8333, 0.1269], ["C", 0.0, 0.3333, 0.1269], ["Si", 0.1667, 0.6667, 0.1692], ["Si", 0.3333, 0.0, 0.1692], ["Si", 0.1667, 0.1667, 0.1692], ["Si", 0.3333, 0.5, 0.1692], ["Si", 0.5, 0.8333, 0.1692], ["Si", 0.5, 0.3333, 0.1692], ["Si", 0.6667, 0.6667, 0.1692], ["Si", 0.8333, 0.0, 0.1692], ["Si", 0.6667, 0.1667, 0.1692], ["Si", 0.8333, 0.5, 0.1692], ["Si", 0.0, 0.8333, 0.1692], ["Si", 0.0, 0.3333, 0.1692], ["C", 1.0, 0.5, 0.1831], ["C", 0.1667, 0.8333, 0.1831], ["C", 0.0, 0.0, 0.1831], ["C", 0.1667, 0.3333, 0.1831], ["C", 0.3333, 0.6667, 0.1831], ["C", 0.3333, 0.1667, 0.1831], ["C", 0.5, 0.5, 0.1831], ["C", 0.6667, 0.8333, 0.1831], ["C", 0.5, 1.0, 0.1831], ["C", 0.6667, 0.3333, 0.1831], ["C", 0.8333, 0.6667, 0.1831], ["C", 0.8333, 0.1667, 0.1831], ["Si", 1.0, 0.5, 0.2255], ["Si", 0.1667, 0.8333, 0.2255], ["Si", 0.0, 0.0, 0.2255], ["Si", 0.1667, 0.3333, 0.2255], ["Si", 0.3333, 0.6667, 0.2255], ["Si", 0.3333, 0.1667, 0.2255], ["Si", 0.5, 0.5, 0.2255], ["Si", 0.6667, 0.8333, 0.2255], ["Si", 0.5, 1.0, 0.2255], ["Si", 0.6667, 0.3333, 0.2255], ["Si", 0.8333, 0.6667, 0.2255], ["Si", 0.8333, 0.1667, 0.2255], ["C", 0.1667, 0.6667, 0.2397], ["C", 0.3333, 0.0, 0.2397], ["C", 0.1667, 0.1667, 0.2397], ["C", 0.3333, 0.5, 0.2397], ["C", 0.5, 0.8333, 0.2397], ["C", 0.5, 0.3333, 0.2397], ["C", 0.6667, 0.6667, 0.2397], ["C", 0.8333, 0.0, 0.2397], ["C", 0.6667, 0.1667, 0.2397], ["C", 0.8333, 0.5, 0.2397], ["C", 0.0, 0.8333, 0.2397], ["C", 0.0, 0.3333, 0.2397], ["H", 0.1667, 0.6667, 0.2636], ["H", 0.3333, 0.0, 0.2636], ["H", 0.1667, 0.1667, 0.2636], ["H", 0.3333, 0.5, 0.2636], ["H", 0.5, 0.8333, 0.2636], ["H", 0.5, 0.3333, 0.2636], ["H", 0.6667, 0.6667, 0.2636], ["H", 0.8333, 0.0, 0.2636], ["H", 0.6667, 0.1667, 0.2636], ["H", 0.8333, 0.5, 0.2636], ["H", 0.0, 0.8333, 0.2636], ["H", 0.0, 0.3333, 0.2636], ["O", 0.4654, 0.2631, 0.8149], ["Ti", 0.7801, 0.4362, 0.8838], ["Al", 0.1254, 0.7156, 0.6802], ["Al", 0.3771, 0.5824, 0.8875], ["Al", 0.1046, 0.3151, 0.7517], ["O", 0.8962, 0.2061, 0.9097], ["O", 0.3197, 0.1536, 0.9623], ["O", 0.9227, 0.1922, 0.7606], ["O", 0.878, 0.3674, 0.6892], ["O", 0.0737, 0.9799, 0.8517], ["O", 0.458, 0.8704, 0.9178], ["O", 0.8187, 0.3291, 0.8523], ["O", 0.7923, 0.8209, 0.7072], ["O", 0.7061, 0.3324, 0.9631], ["O", 0.1784, 0.8437, 0.9629], ["Al", 0.7737, 0.1028, 0.7364], ["O", 0.66, 0.171, 0.7217], ["O", 0.6469, 0.4258, 0.6999], ["Al", 0.9189, 0.0728, 0.9335], ["O", 0.945, 0.5527, 0.9041], ["O", 0.7459, 0.4492, 0.7953], ["O", 0.6066, 0.8501, 0.8152], ["O", 0.688, 0.933, 0.7559], ["Al", 0.1807, 0.4987, 0.9442], ["Al", 0.8197, 0.9395, 0.6762], ["O", 0.3491, 0.1772, 0.6482], ["O", 0.3087, 0.0079, 0.9107], ["O", 0.6886, 0.1473, 0.8026], ["O", 0.369, 0.0932, 0.7505], ["Al", 0.6429, 0.5108, 0.7742], ["Al", 0.4982, 0.6679, 0.6674], ["O", 0.1973, 0.5059, 0.7575], ["O", 0.591, 0.0528, 0.8692], ["Al", 0.3548, 0.2098, 0.7787], ["O", 0.2467, 0.9049, 0.8632], ["O", 0.7146, 0.2848, 0.9073], ["Ti", 0.7906, 0.1634, 0.8733], ["O", 0.8349, 0.1555, 0.9623], ["Al", 0.8946, 0.9365, 0.8408], ["O", 0.9535, 0.6579, 0.7006], ["Al", 0.5466, 0.508, 0.927], ["O", 0.2486, 0.8893, 0.6999], ["Al", 0.4669, 0.6962, 0.8331], ["O", 0.4923, 0.016, 0.9651], ["O", 0.4944, 0.4962, 0.6528], ["Ti", 0.4153, 0.9157, 0.8825], ["Al", 0.0316, 0.9052, 0.7845], ["O", 0.4328, 0.1779, 0.695], ["Al", 0.8144, 0.501, 0.6778], ["O", 0.0249, 0.5505, 0.6516], ["Al", 0.2441, 0.9215, 0.7377], ["O", 0.7689, 0.9191, 0.9139], ["O", 0.1102, 0.1146, 0.9127], ["Al", 0.3352, 0.9941, 0.9488], ["O", 0.814, 0.6313, 0.6512], ["O", 0.1899, 0.604, 0.6996], ["O", 0.2205, 0.5048, 0.9073], ["O", 0.0043, 0.4634, 0.9596], ["Al", 0.5868, 0.83, 0.9311], ["O", 0.4042, 0.742, 0.8659], ["O", 0.4648, 0.6501, 0.7551], ["O", 0.9629, 0.8197, 0.906], ["Al", 0.2056, 0.9386, 0.8272], ["Al", 0.7621, 0.7638, 0.8958], ["O", 0.5148, 0.4989, 0.9642], ["Al", 0.5384, 0.2433, 0.7273], ["O", 0.0507, 0.8704, 0.7461], ["O", 0.8945, 0.9314, 0.8006], ["O", 0.8079, 0.156, 0.6487], ["O", 0.7231, 0.5807, 0.9098], ["Al", 0.5115, 0.3335, 0.6704], ["O", 0.543, 0.6651, 0.9103], ["Ti", 0.671, 0.2999, 0.8196], ["O", 0.1879, 0.8517, 0.6496], ["Al", 0.3514, 0.513, 0.78], ["O", 0.0778, 0.7783, 0.8035], ["O", 0.1491, 0.3559, 0.6513], ["O", 0.4922, 0.0174, 0.6519], ["O", 0.3166, 0.621, 0.8081], ["Ti", 0.1344, 0.9718, 0.8916], ["Al", 0.2578, 0.2452, 0.9359], ["Ti", 0.0754, 0.4122, 0.6829], ["O", 0.318, 0.6451, 0.9634], ["O", 0.7952, 0.0623, 0.6991], ["Al", 0.9075, 0.6599, 0.9281], ["O", 0.106, 0.318, 0.712], ["Al", 0.6331, 0.7577, 0.7354], ["O", 0.7656, 0.7801, 0.8579], ["Ti", 0.739, 0.0038, 0.7972], ["O", 0.2004, 0.0519, 0.7973], ["O", 0.2571, 0.315, 0.7728], ["Ti", 0.2374, 0.7385, 0.793], ["Al", 0.8891, 0.7453, 0.7245], ["O", 0.1827, 0.3351, 0.9607], ["O", 0.3955, 0.3629, 0.9121], ["O", 0.2805, 0.7838, 0.7523], ["Al", 0.5054, 0.4326, 0.8345], ["O", 0.644, 0.4231, 0.8536], ["O", 0.6643, 0.336, 0.6499], ["Al", 0.3429, 0.022, 0.6704], ["O", 0.5226, 0.3496, 0.7564], ["O", 0.9676, 0.9883, 0.6525], ["Al", 0.8212, 0.2944, 0.9409], ["O", 0.52, 0.5286, 0.8002], ["O", 0.3472, 0.899, 0.8103], ["Al", 0.7411, 0.1838, 0.6824], ["O", 0.9868, 0.0136, 0.9631], ["O", 0.4342, 0.5297, 0.8537], ["O", 0.3558, 0.6691, 0.6492], ["O", 0.6487, 0.8249, 0.9654], ["O", 0.7401, 0.6668, 0.7516], ["O", 0.8505, 0.0771, 0.8454], ["Al", 0.3199, 0.6496, 0.7308], ["O", 0.4925, 0.7101, 0.7048], ["O", 0.8546, 0.6653, 0.9635], ["O", 0.6624, 0.8232, 0.6518]]}, "definitions": "The barrier for holes is the channel's valence edge less the insulator's, and that for electrons is the insulator's conduction edge less the channel's. By our own rule, the glass's valence edge passes over one filled level for every 20 anions, which in oxides usually puts it 0.2 to 0.7 eV under the highest, and with nitrogen can put it further. Its conduction edge passes over up to as many empty levels that are spread over fewer than ten atoms.", "run_times": ["r²SCAN and HSE06 on the channel's crystal (8 atoms): 8 s on 16 vCPUs (Intel Xeon).", "melt, quench and vibrations of the glass with PET-MAD, 6 runs (117 atoms): 1,139 to 1,204 s each on 4 vCPUs (Intel Xeon).", "r²SCAN relaxation of the glass in the DFT code, 6 runs (117 atoms): 172 to 680 s each on 16 vCPUs (AMD EPYC, Intel Xeon).", "levels of the glass in the DFT code, once with HSE06 and twice with dielectric-dependent PBE0, 6 runs (117 atoms): 210 to 465 s each on 16 vCPUs (AMD EPYC).", "melt and quench of the insulator on the channel with PET-MAD, 10 runs (284 atoms): 703 to 1,539 s each on 16 vCPUs (AMD EPYC, Intel Xeon).", "r²SCAN relaxation of the stack in the DFT code, 10 runs (380 atoms): 174 to 293 s each on 16 vCPUs (AMD EPYC, Intel Xeon)."]}